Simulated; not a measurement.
{"formula": "Li3Ni2Co2O8", "space_group": "P-1", "property": "refractive index and optical absorption", "method": {"name": "r²SCAN+U by independent particles, moved to HSE06's gap, without excitons, local fields, phonons or spin–orbit coupling", "program": "dft", "known_error": "We have no test on magnets, and in our tests on 54 other crystals with direct gaps over 1.2 eV, it missed the refractive index measured below the gap by 3% on average."}, "notes": ["In a magnet one shift for all transitions is crude, and those within an ion's own shell, which colour many such crystals, are missing.", "HSE06 can hold up moments and open a false gap in a compound that is really a metal, as many with one d electron or a mixed valence are.", "The onsets share the error of HSE06's gap. In our tests on 44 magnetic insulators of 3d metals, HSE06 missed the measured gap, mostly an edge of absorption, by 0.7 eV on average, and was usually too wide.", "Coordinates of k are in the reciprocal axes of the conventional cell.", "The remaining notes are on the crystal's structure and ground state.", "In our tests on oxides, the gap in r²SCAN with a U missed measured ones by 0.5 eV on average, and was about as often too wide as too narrow.", "r²SCAN+U can choose the wrong magnetic order, or give one to a crystal that really has none."], "caution": "Some of these results are doubtful; see the notes after them.", "structure": {"cell": {"a": 5.616, "b": 5.762, "c": 5.728, "alpha": 60.01, "beta": 60.45, "gamma": 61.28}, "sites": [["Li", "1a", 0, 0, 0], ["Li", "1e", 0.5, 0.5, 0], ["Li", "1f", 0.5, 0, 0.5], ["Ni", "1b", 0, 0, 0.5], ["Ni", "1c", 0, 0.5, 0], ["Co", "1g", 0, 0.5, 0.5], ["Co", "1h", 0.5, 0.5, 0.5], ["O", "2i", 0.2063, 0.2916, 0.2605], ["O", "2i", 0.2493, 0.714, 0.2872], ["O", "2i", 0.2493, 0.2693, 0.7204], ["O", "2i", 0.259, 0.7154, 0.74]], "relaxed_in": "r²SCAN+U (U = 2.4 eV on Ni and 2.3 eV on Co)", "starting_structure": "a calculated one from the Materials Project"}, "values": {"refractive_index_at_long_wavelengths": 3.11, "electronic_permittivity": 9.64, "refractive_index_at_589_nm": 3.04, "refractive_index_at_589_nm_by_polarisation": {"at 48° from c": 2.82, "at 22° from b": 2.86, "at 30° from a": 3.42}, "birefringence_at_long_wavelengths": 0.382, "birefringence_at_589_nm": 0.604, "abbe_number": null, "onset_of_direct_absorption_at_1_per_μm_eV": 0.56, "onset_above_band_gap_eV": 0.43, "onset_of_direct_absorption_at_10_per_μm_eV": 1.81, "direct_absorption_at_589_nm_per_μm": 16, "efficiency_of_an_ideal_solar_cell_0.5_μm_thick_by_direct_absorption_percent": 0.3}, "ground_state": {"method": "r²SCAN+U", "program": "dft", "energy_above_hull_meV_per_atom": 63, "magnetic_order": "ferrimagnetic"}, "notes_on_the_results": {"notes": ["Every transition is moved down by 0.21 eV, which makes the least direct gap 0.46 eV, as in HSE06. The band gap in HSE06 is 0.13 eV, and without phonons nothing is absorbed between the two.", "The transition across r²SCAN+U's least direct gap, at the zone-boundary point k = (0, 0.5, 0.5), is weak: its Kane energy 2|p|²/m is 0.31 eV, as a mean over polarisations. The first transition at that point whose mean Kane energy is 1 eV or more lies 2.84 eV higher.", "Some polarisation reaches 1 per μm at 0.48 eV, and at 0.82 eV all of them do, a spread of 0.34 eV. The first polarisation lies at 42° from b and the last at 61° from b, 86° apart.", "Up to 7 eV, the mean ε₂, smoothed by 0.1 eV, has peaks of 4.4 at 0.9 eV and 7.5 at 3.3 eV.", "Light of 589 nm lies above the direct gap, so the index there is the real part of a complex one, which we haven't tested and which can change fast with the wavelength. The mean index doesn't rise from 656 nm to 486, where it is 3.06 and 2.95, so it has no Abbe number.", "Sunlight (AM1.5G) offers 69.0 mA/cm² above the band gap of 0.13 eV, of which a film 500 nm thick on a mirror, with no reflection at its front, absorbs 64.6 by direct transitions. With only the radiative loss of a perfect absorber with that gap, a film's efficiency would be 0.3%.", "Where absorption is strong near so narrow a direct gap, a small error in that gap changes the index greatly, even at long wavelengths. So the index, the permittivity and any birefringence may be far off.", "The remaining notes are on the crystal's structure and ground state.", "Another structure of this formula, one from the Materials Project in space group P-1 too, with much the same sites but 4% smaller in volume, lies 18 meV per atom below the crystal."]}, "run_times": {"this_property": ["HSE06 single point with band energies, 2 runs (15 atoms, 60 k-points, bands at 8 k-points, spin-polarised): 69 s to 2.7 min each on 16 vCPUs (Intel Xeon).", "PBEsol+U single point, 6 runs (15 atoms, 3×3×3 k-mesh, spin-polarised): 7 to 14 s each on 4 vCPUs (Intel Xeon), summing to 69 s.", "PBEsol+U search for the lowest filling of the orbitals (15 atoms, 3×3×3 k-mesh, spin-polarised, light settings): 2.7 min on 4 vCPUs (Intel Xeon).", "r²SCAN+U single point with independent-particle optics (15 atoms, 7×7×7 k-mesh, 119 bands, k·p interpolation between the k-points, spin-polarised): 90 s on 16 vCPUs (Intel Xeon).", "r²SCAN+U single point with independent-particle optics (15 atoms, 7×7×7 k-mesh, 1 k-point for the optics, 39 empty bands, spin-polarised): 1.8 min on 16 vCPUs (Intel Xeon).", "Together these used 2.1 vCPU-hours."]}}